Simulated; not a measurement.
{"formula": "Tl2AcBiS4", "space_group": "P2/m", "property": "refractive index and optical absorption", "method": {"name": "r²SCAN+rVV10 by independent particles, moved to HSE06's gap, without excitons, local fields, phonons or spin–orbit coupling", "program": "dft", "known_error": "In our tests on 54 crystals with direct gaps over 1.2 eV, it missed the refractive index measured below the gap by 3% on average, while Abbe numbers were about a quarter too high, and absorption near the edge was often only half the measured."}, "notes": ["If p, d or f levels of Tl and Bi form a band edge, spin–orbit coupling mixes them, which can shrink the spread between polarisations.", "The onsets share the error of HSE06's gap. In our tests on 56 compounds of Tl, Pb or Bi, HSE06 without spin–orbit coupling missed the measured gap by 0.5 eV on average, and was usually too wide.", "The remaining notes are on the crystal's structure and ground state.", "The ground state's two gaps alone don't show whether spin–orbit coupling has inverted the bands.", "Without spin–orbit coupling, the gap in r²SCAN+rVV10 of a compound of Pb, Bi or Po can be far wider than the real one, as it is in PbTe and Bi₂Te₃.", "With spin–orbit coupling a gap in r²SCAN+rVV10 is usually too narrow, unless the bands are inverted, so it needn't be nearer the real one than the gap without."], "caution": "Some of these results are doubtful; see the notes after them.", "values": {"refractive_index_at_long_wavelengths": 2.97, "electronic_permittivity": 8.85, "refractive_index_at_589_nm": 3.52, "refractive_index_at_589_nm_by_polarisation": {"nearly perpendicular to the bc plane": 3.42, "at 8° from c": 3.52, "along b": 3.61}, "birefringence_at_long_wavelengths": 0.06, "birefringence_at_589_nm": 0.19, "abbe_number": null, "onset_of_direct_absorption_at_1_per_μm_eV": 1.88, "onset_above_band_gap_eV": 0.6, "onset_of_direct_absorption_at_10_per_μm_eV": 2.59, "direct_absorption_at_589_nm_per_μm": 2.4, "efficiency_of_an_ideal_solar_cell_0.5_μm_thick_by_direct_absorption_percent": 17.3}, "structure": {"cell": {"a": 7.352, "b": 4.259, "c": 7.765, "beta": 108.54}, "sites": [["Tl", "1a", 0, 0, 0], ["Tl", "1e", 0.5, 0.5, 0], ["Bi", "1f", 0, 0.5, 0.5], ["Ac", "1g", 0.5, 0, 0.5], ["S", "2m", 0.2278, 0, 0.7119], ["S", "2n", 0.2504, 0.5, 0.285]], "relaxed_in": "r²SCAN+rVV10", "starting_structure": "a calculated one from the Alexandria database"}, "ground_state": {"method": "r²SCAN+rVV10", "program": "dft", "energy_above_hull_meV_per_atom": 41, "magnetic_order": "none"}, "notes_on_the_results": {"notes": ["Every transition is moved up by 0.28 eV, which makes the least direct gap 1.61 eV, as in HSE06. The band gap in HSE06 is 1.28 eV, and without phonons nothing is absorbed between the two.", "The transition across r²SCAN+rVV10's least direct gap, at Γ, is allowed: its Kane energy 2|p|²/m is 1.26 eV, as a mean over polarisations.", "Some polarisation reaches 1 per μm at 1.67 eV, and at 2.16 eV all of them do, a spread of 0.50 eV. The first polarisation lies at 44° from a and the last at 34° from c, 82° apart.", "Up to 9 eV, the mean ε₂, smoothed by 0.1 eV, has a peak of 15 at 3.4 eV.", "Light of 589 nm lies above the direct gap, so the index there is the real part of a complex one, which we haven't tested and which can change fast with the wavelength. The mean index rises by 0.4246 from 656 to 486 nm, for an Abbe number of 5.9, which doesn't count, since the crystal absorbs at or near those wavelengths.", "Sunlight (AM1.5G) offers 36.4 mA/cm² above the band gap of 1.28 eV, of which a film 500 nm thick on a mirror, with no reflection at its front, absorbs 19.4 by direct transitions. With only the radiative loss of a perfect absorber with that gap, a film's efficiency would be 17.3%. With so indirect a gap a real film also absorbs with a phonon's help, as silicon does, and could be far more efficient.", "Spin–orbit coupling, which is left out, narrows the least direct gap by 0.60 eV, and may move the onsets by as much. The absorption at 589 nm could then be much stronger. A solar cell's efficiency could be far from this one."]}, "run_times": {"this_property": ["HSE06 single point with band energies (8 atoms, 72 k-points, bands at 6 k-points): 15 s on 16 vCPUs (AMD EPYC).", "r²SCAN+rVV10 single point with independent-particle optics, 2 runs (8 atoms, 80 k-points): 37 s (1 k-point for the optics, 26 empty bands) and 8.4 min (54 empty bands, k·p interpolation between the k-points) on 4 vCPUs (Intel Xeon).", "Together these used 40 vCPU-minutes."]}}